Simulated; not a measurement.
{"formula": "In2Si2O7", "space_group": "C2/m", "property": "electronic permittivity and Born charges", "method": {"name": "HSE06 perturbation theory, with the ions held, on the structure from r²SCAN", "program": "dft", "known_error": "In our tests of HSE06 on 19 crystals without moments, the electronic permittivity was typically 2% from the measured one, and at worst 35% too low."}, "notes": ["The indices and the reflectance, at normal incidence, hold well below the gap and above the vibrations, and the polarisability is by Clausius and Mossotti's relation. A single permittivity is a mean over directions, and the single index and the reflectance follow from the mean electronic permittivity. The principal indices are listed lowest first, and the birefringence is their spread.", "Tensors have x along a and y in the plane of a and b, and a Born tensor is that of the atom at its site's listed position, with a row for each direction of the field. An element's sites are numbered in the structure's order.", "The structure's stability wasn't tested in HSE06.", "The remaining notes are on the crystal's structure and ground state.", "The gap in r²SCAN is typically 20 to 30% too narrow, by our tests."], "structure": {"cell": {"a": 6.65, "b": 8.634, "c": 4.711, "beta": 102.82}, "sites": [["In", "4g", 0, 0.3078, 0], ["Si", "4i", 0.2201, 0, 0.4101], ["O", "2c", 0, 0, 0.5], ["O", "4i", 0.3897, 0, 0.7171], ["O", "8j", 0.2349, 0.1558, 0.2186]], "relaxed_in": "r²SCAN", "starting_structure": "a measured one from the Crystallography Open Database"}, "values": {"electronic_permittivity": 3.11, "refractive_index": 1.76, "principal_refractive_indices": [1.727, 1.763, 1.803], "birefringence": 0.076, "reflectance_below_the_gap": 0.076, "electronic_polarisability_Å3_per_formula_unit": 13.0, "electronic_permittivity_tensor": [[3.24, 0, 0.04], [0, 3.11, 0], [0.04, 0, 2.99]], "born_charges_e": [{"site": "In", "mean": 3.39, "tensor": [[3.64, 0, 0.01], [0, 3.47, 0], [0.09, 0, 3.06]]}, {"site": "Si", "mean": 3.48, "tensor": [[3.5, 0, 0], [0, 3.3, 0], [-0.14, 0, 3.63]]}, {"site": "O1", "mean": -1.96, "tensor": [[-3.24, 0, 0.58], [0, -1.2, 0], [0.58, 0, -1.44]]}, {"site": "O2", "mean": -2.0, "tensor": [[-1.74, 0, -0.5], [0, -1.82, 0], [-0.51, 0, -2.44]]}, {"site": "O3", "mean": -1.94, "tensor": [[-1.89, 0.06, 0.1], [0.12, -2.18, 0.65], [0.14, 0.67, -1.76]]}]}, "ground_state": {"method": "r²SCAN", "program": "dft", "energy_above_hull_meV_per_atom": 0, "magnetic_order": "none"}, "run_times": {"this_property": ["HSE06 single point (11 atoms, 24 k-points): 15 s on 16 vCPUs (AMD EPYC).", "HSE06 DFPT permittivity and Born charges with their ground state (11 atoms, 24 k-points): 6.6 min on 16 vCPUs (Intel Xeon).", "HSE06 DFPT permittivity and Born charges with their ground state (11 atoms, 80 k-points, 128-point k-mesh for the field's response in a reduced basis, 3×3×3 k-mesh for the exact exchange in that response): 62 min on 32 vCPUs (Intel Xeon).", "Together these used 35 vCPU-hours."]}}